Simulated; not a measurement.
{"formula": "MnHf3Te8", "space_group": "R-3m", "property": "orbital make-up of the electronic states", "method": {"name": "r²SCAN+rVV10, with Löwdin's projections of the states", "program": "our DFT code", "known_error": "In our tests on 61 crystals, our DFT code and VASP agreed within 0.05 eV on a centre and 1 point on a share nine times in ten, but another choice of orbitals often changes a share by 10 to 60% of itself, and typically moves a centre by 0.1 eV, or by 0.3 for an early metal's d and 0.7 for a metal's p."}, "notes": ["Our DFT code projects the states on free atoms' orbitals, made orthogonal by Löwdin's method, and our own script averages over energy, so counts and shares are approximate.", "A shell's centre is the mean energy of the middle 80% of its filled states, over all its element's atoms, and its marks are the means around their 10% and 90% points. Its count includes its share of the bonds, so a formally empty shell has one too.", "Energies are from the Fermi level, and states are counted down to −12 eV, or −17 for Hf 5d, Te 5s and Te 5p. A shell may have gaps between its marks, so its centre is a mean and needn't be a level. Weight in a distant band can pull a mark far out, and the centre too.", "Densities of states are of both spins, and are converged to about 5%, except beside narrow peaks and in dips. Those at the Fermi level are averaged over about 0.1 eV, so beside a steep edge they take in its tail.", "The rest of the states lies in shells that aren't named, such as most elements' outer s, or in no orbital, as between the atoms. Most metals' empty p shells aren't projected on, so their neighbours' counts and shares take in part of that weight.", "These states are calculated without spin–orbit coupling, which would split Hf 5d and Te 5p.", "The remaining notes are on the crystal's structure and ground state.", "r²SCAN+rVV10 can give a metal moments that are too large, or that the real one lacks, and can choose the wrong order."], "values": {"filled_shells": {"Mn 3d": {"electrons_per_atom": 5.5, "centre_eV": -3.38, "lower_mark_eV": -4.3, "upper_mark_eV": -1.7}, "Hf 5d": {"electrons_per_atom": 2.8, "centre_eV": null, "lower_mark_eV": null, "upper_mark_eV": -1.2}, "Te 5s": {"electrons_per_atom": 1.8, "centre_eV": -10.97, "lower_mark_eV": -11.7, "upper_mark_eV": -7.9}, "Te 5p": {"electrons_per_atom": 4.4, "centre_eV": -2.53, "lower_mark_eV": -4.3, "upper_mark_eV": -0.9}}, "states_at_the_fermi_level_per_eV_per_atom": 0.3, "mean_states_per_eV_per_atom_in_ranges_from_the_fermi_level": {"−1.5 to 0 eV": 0.56, "−0.3 to 0 eV": 0.29, "0 to 0.3 eV": 0.25, "0 to 1.5 eV": 0.38}, "shares_at_the_fermi_level_percent": {"Te 5p": 72, "Hf 5d": 15, "Mn 3d": 9, "Te 5s": 1, "the rest": 3}, "states_at_the_fermi_level_per_eV_per_atom_of_its_element": {"Mn 3d": 0.33, "Hf 5d": 0.17, "Te 5s": 0.004, "Te 5p": 0.32}}, "structure": {"cell": {"a": 7.857, "c": 20.676}, "sites": [["Mn", "3a", 0, 0, 0], ["Hf", "9e", 0.5, 0, 0], ["Te", "6c", 0, 0, 0.2481], ["Te", "18h", 0.1627, 0.8373, 0.0833]], "relaxed_in": "r²SCAN+rVV10", "starting_structure": "a calculated one from the Alexandria database"}, "ground_state": {"method": "r²SCAN+rVV10", "program": "our DFT code", "energy_above_hull_meV_per_atom": 39, "magnetic_order": "ferromagnetic"}, "notes_on_the_results": {"notes": ["Part of Hf 5d lies far down, among the s bands, which pull its lower mark down to −8.8 eV, and can pull its centre too, which comes out at −3.01 eV, so neither is given as a value.", "Within 1.5 eV of the Fermi level the density of states, per eV and atom and averaged over about 0.1 eV, is highest (0.93) at −1.45 eV. Within 1.5 eV of the Fermi level it is lowest (0.18) at +0.30 eV.", "The remaining notes are on the crystal's structure and ground state.", "The crystal's relaxation began in space group C2/m with 12 atoms in the primitive cell, and ended within 0.03 Å of the higher symmetry of space group R-3m."]}, "run_times": {"this_property": ["Our DFT code, r²SCAN+rVV10 single point with density of states (12 atoms, 6×6×6 k-mesh, 12×12×12 k-mesh for the density of states, spin-polarised): 8.1 min on 16 vCPUs (Intel Xeon)."]}}